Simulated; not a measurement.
{"formula": "Rb2PaU3O12", "space_group": "R-3m", "property": "plasma frequency and Fermi velocity", "method": {"name": "r²SCAN", "program": "The DFT code and BoltzTraP2 26.3.1", "known_error": "In our tests on 28 metals, its plasma frequencies missed the measured ones by 13% in the median and were mostly too high, most of all in the magnets Fe and FeSn, at 1.7 and 2.6 times the measured."}, "notes": ["BoltzTraP2 interpolated the bands from 489 irreducible k-points. The sums over the Fermi surface are at 300 K, without spin–orbit coupling. The plasma frequency is Drude's, unscreened. All electrons are taken to have one mean free path λ, which isn't calculated. Correlations that make electrons heavier are left out.", "In reality an actinide's 5f bands are much changed by spin–orbit coupling and by correlation, which are left out, so these figures are only a rough guide wherever those bands reach the Fermi level.", "These are the figures of the magnetic order that is given, and can change much with that order.", "The remaining notes are on the crystal's structure and ground state.", "Few compounds of Pa have been made, so a missing competing phase is likelier than usual.", "r²SCAN can give a metal moments that are too large, or that the real one lacks, and can choose the wrong order."], "caution": "Some of these results are doubtful; see the notes after them.", "values": {"plasma_frequency_eV": 0.25, "rms_fermi_velocity_1e5_m_per_s": 0.29, "resistivity_times_mean_free_path_1e-16_ohm_m2": 243, "lowest_plasma_frequency_eV": 0.02, "highest_plasma_frequency_eV": 0.31, "resistivity_times_mean_free_path_along_best_axis_1e-16_ohm_m2": 162, "resistivity_times_mean_free_path_along_worst_axis_1e-16_ohm_m2": null, "spin_polarisation_of_current_percent": 100}, "structure": {"cell": {"a": 7.925, "c": 19.374}, "sites": [["Rb", "6c", 0, 0, 0.3728], ["Pa", "3a", 0, 0, 0], ["U", "9d", 0.5, 0, 0.5], ["O", "18h", 0.127, 0.873, 0.1869], ["O", "18h", 0.1311, 0.8689, 0.9374]], "relaxed_in": "r²SCAN", "starting_structure": "a calculated one from the Alexandria database"}, "ground_state": {"method": "r²SCAN", "program": "dft", "energy_above_hull_meV_per_atom": 55, "magnetic_order": "ferromagnetic", "kind_of_order_is_decided_in_this_method": false}, "notes_on_the_results": {"notes": ["The plasma frequency is 0.31 eV in the ab plane and 0.02 along c, with a root mean square of 0.25.", "The resistivity times λ is 162 × 10⁻¹⁶ Ω m² in the ab plane and 24000 along c, with a harmonic mean of 243. A product of over 999 isn't given as a value, since it is only rough, and the k-mesh's noise can make it far too low.", "The mean plasma frequency is 0.25 eV for the majority spin and 0.00 eV for the minority spin, which add in squares. In these sums the two spins have 0.56 and 0.00 states per eV and atom. With one relaxation time, the current's spin polarisation is 100%, in favour of the majority spin.", "A plasma frequency under 0.2 eV may be mostly the k-mesh's noise.", "The remaining notes are on the crystal's structure and ground state.", "The magnetic order is undecided, since the lowest states are too close to rank with confidence.", "The ground state's Fermi level lies less than 0.1 eV above a gap of about 1.9 eV, with 1 electron between them for every 18 atoms, and about 0.1 eV below a gap of about 0.7 eV, with 2 holes between them for every 18 atoms. r²SCAN puts the filled 5f levels of protactinium and uranium too high and the empty ones too low, which can close a gap, and then makes its magnetic order unreliable. Such salts are usually insulators, so the real crystal may well have a gap."]}, "run_times": {"this_property": ["r²SCAN single point with band energies, 7 runs (18 atoms, 400 k-points, spin-polarised): from 24 s (bands at 77 k-points) to 2.4 min (bands at 320 k-points) on 16 vCPUs, summing to 10 min.", "BoltzTraP2, band interpolation and Boltzmann transport, 4 runs (18 atoms, 3 bands): from 3 s (32 irreducible k-points) to 4 s (489 irreducible k-points) on 4 vCPUs (AMD EPYC), summing to 13 s.", "Together these used 2.7 vCPU-hours."]}}